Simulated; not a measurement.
{"formula": "TlBr", "space_group": "Pm-3m", "property": "the optical frequencies, with the atoms that move in each", "method": {"name": "lattice dynamics at Γ, starting from the crystal as relaxed in AM05", "program": "VASP 6.6.1", "run_in": "AM05", "as_run": ["VASP calculated the vibrations at Γ from displacements in AM05, for the relaxed crystal."], "in_general": "The harmonic frequencies at the zone centre of the primitive cell are calculated in the ground state's own method and magnetic order, for a metal or an insulator. They leave out the longitudinal shift, anharmonicity and the rest of the zone, so they can't show that a crystal is stable. Against 15 or more crystals' measurements, r²SCAN's and HSE06's highest frequency was typically 2 or 3% off, more if soft. Our DFT code gives the force constants, or VASP the forces on displaced atoms, from which our own scripts take them. The scripts impose the crystal's symmetry and the acoustic sum rule, and find the modes."}, "notes": ["VASP calculated the vibrations at Γ from displacements in AM05, for the relaxed crystal."], "values": {"lowest_optical_vibration_at_Γ_in_cm⁻¹": 23, "highest_vibration_at_Γ_without_the_longitudinal_shift_in_cm⁻¹": 23}, "structure": {"cell": {"a": 3.969}, "sites": [["Tl", "1a", 0, 0, 0], ["Br", "1b", 0.5, 0.5, 0.5]], "relaxed_in": "AM05", "starting_structure": "a measured one from the Crystallography Open Database"}, "notes_on_the_results": {"notes": ["Optical vibrations at Γ in cm⁻¹: 23 (×3). Its kinetic energy is 72% Br and 28% Tl. In a polar crystal these are the transverse frequencies.", "Each element's frequency in cm⁻¹, if one of its atoms moved in every primitive cell, all in step, with the other atoms held, as a root mean square over sites and directions: Tl 12 and Br 19. That leaves out the forces between an atom and its own copies, the nearest 4.0 Å away, so an atom that moved alone could be far faster. The root mean square of all the frequencies at Γ, with the three acoustic ones as zero, is 16 cm⁻¹."]}, "run_times": {"this_calculation": ["VASP, AM05 forces in one displaced cell for Γ phonons, 2 runs (2 atoms, 256 k-points): 17 to 21 s each on 16 vCPUs (AMD EPYC)."]}}